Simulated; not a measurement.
{"formula": "Hg(SeH)Br", "space_group": "Cm", "property": "effective masses", "method": {"name": "r²SCAN+rVV10 without spin–orbit coupling or phonons, as the bare bands' conductivity masses, averaged over each edge's carriers at 300 K", "program": "The DFT code and BoltzTraP2 26.3.1", "known_error": "In our tests against HSE06 with spin–orbit coupling, r²SCAN's mean masses were 8% off for the electrons of 12 semiconductors and 13% off for the holes of nine, which were mostly too light."}, "notes": ["A carrier's mass is the harmonic mean over directions.", "The distance to the next band is the least at one k-point, among the states within 0.1 eV of the edge.", "Coordinates of k are in the reciprocal axes of the conventional cell.", "The remaining notes are on the crystal's structure and ground state.", "The gap in r²SCAN+rVV10 is typically 20 to 30% too narrow, by our tests."], "structure": {"cell": {"a": 7.767, "b": 4.181, "c": 7.368, "beta": 123.69}, "sites": [["Hg", "2a", 0, 0, 0], ["H", "2a", 0.3022, 0, 0.607], ["Se", "2a", 0.2733, 0, 0.7905], ["Br", "2a", 0.3781, 0, 0.3236]], "relaxed_in": "r²SCAN+rVV10", "starting_structure": "a calculated one from the Alexandria database"}, "values": {"electron_mass_mₑ": 0.25, "electron_masses_by_direction_mₑ": {"along b": 0.17, "at 16° from the normal to the bc plane": 0.21, "at 16° from c": 0.84}, "electron_density_of_states_mass_mₑ": 0.3, "effective_density_of_conduction_states_at_300_K_per_cm3": 4.1e+18, "conduction_bottom_at": "Γ", "distance_to_the_next_conduction_band_eV": 3.01, "hole_mass_mₑ": 0.81, "hole_masses_by_direction_mₑ": {"along b": 0.37, "at 10° from [101]": 1.0, "at 6° from [10−1]": 19}, "hole_density_of_states_mass_mₑ": 2.2, "effective_density_of_valence_states_at_300_K_per_cm3": 7.9e+19, "valence_top_at": "zone-boundary point k = (1, 0, −1)", "distance_to_the_next_valence_band_eV": 0.31}, "ground_state": {"method": "r²SCAN+rVV10", "program": "dft", "energy_above_hull_meV_per_atom": 72, "magnetic_order": "none"}, "run_times": {"this_property": ["r²SCAN+rVV10 single point with band energies, 5 runs (4 atoms, 108 k-points): from 11 s (bands at 255 k-points) to 20 s (bands at 320 k-points) on 4 vCPUs (Intel Xeon), summing to 83 s.", "BoltzTraP2, band interpolation and Boltzmann transport (4 atoms, 3 bands, 663 irreducible k-points): 12 s on 4 vCPUs (Intel Xeon).", "Together these used 6.3 vCPU-minutes."]}}